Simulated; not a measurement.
{"formula": "C8H5LiO4", "space_group": "P2_1/c", "property": "relaxed structure and formation energy", "method": {"name": "r²SCAN+rVV10", "program": "dft", "known_error": "On molecular and organic crystals with hydrogen in our tests, none with a Hubbard U, it put 14 formation energies 0.1 eV per atom below their measured enthalpies, and made volumes 5% too small, on average. Its competing phases and elements may have used any of our builds. Put on one zero, their energies agreed within 0.13 meV per atom in nine of ten, but about one magnetic run in fifty ended in another state."}, "notes": ["The hull is built from a list of measured and predicted phases of these elements, in the same method. Most of those were relaxed by a learned potential and then loosely by DFT, which in a few left the potential's cell as it was.", "The formation energy leaves out zero-point energy, which matters with so much hydrogen.", "An organic compound can lie far above the hull and still keep, since its bonds change only over high barriers.", "The groups are judged by their atoms' distances, and leave out bonds to metals.", "A label such as H1 counts that element's sites, in the structure's order.", "The formation energy is relative to bcc Li, H₂ molecules, graphite and O₂ molecules.", "Our list of phases has no other structure of this formula, so none was compared.", "The gap in r²SCAN+rVV10 is typically 20 to 30% too narrow, by our tests."], "caution": "Some of these results are doubtful; see the notes after them.", "structure": {"cell": {"a": 5.036, "b": 15.908, "c": 8.291, "beta": 88.6}, "sites": [["Li", "4e", 0.1996, 0.052, 0.0421], ["H", "4e", 0.0499, 0.1876, 0.1451], ["H", "4e", 0.0837, 0.5521, 0.9477], ["H", "4e", 0.1574, 0.1636, 0.694], ["H", "4e", 0.4213, 0.0397, 0.7504], ["H", "4e", 0.4336, 0.2383, 0.3265], ["C", "4e", -0.0019, 0.68, 0.8885], ["C", "4e", 0.0598, 0.7362, 0.4158], ["C", "4e", 0.1349, 0.6173, 0.9673], ["C", "4e", 0.2664, 0.7146, 0.5172], ["C", "4e", 0.3295, 0.6245, 0.5486], ["C", "4e", 0.3382, 0.6382, 0.0719], ["C", "4e", 0.4084, 0.7221, 0.093], ["C", "4e", 0.4655, 0.5731, 0.1709], ["O", "4e", 0.1631, 0.5692, 0.5113], ["O", "4e", 0.3446, 0.0878, 0.2428], ["O", "4e", 0.351, 0.4989, 0.1643], ["O", "4e", 0.4489, 0.1074, 0.8892]], "relaxed_in": "r²SCAN+rVV10", "before_relaxation": {"source": "a measured one from the Crystallography Open Database", "space_group": "P2_1/c", "cell": {"a": 5.119, "b": 16.019, "c": 8.556, "beta": 90.69}, "sites": [["Li", "4e", 0.204, 0.0527, 0.0367], ["H", "4e", 0.0339, 0.1931, 0.1351], ["H", "4e", 0.0906, 0.562, 0.9551], ["H", "4e", 0.1338, 0.1664, 0.6817], ["H", "4e", 0.427, 0.0354, 0.745], ["H", "4e", 0.4539, 0.2382, 0.3346], ["C", "4e", 0.0002, 0.6809, 0.8911], ["C", "4e", 0.0622, 0.7355, 0.4175], ["C", "4e", 0.1346, 0.6189, 0.9716], ["C", "4e", 0.2636, 0.7138, 0.5203], ["C", "4e", 0.3277, 0.6234, 0.5502], ["C", "4e", 0.3344, 0.64, 0.0767], ["C", "4e", 0.404, 0.7238, 0.0981], ["C", "4e", 0.4633, 0.5753, 0.1762], ["O", "4e", 0.1599, 0.5691, 0.5128], ["O", "4e", 0.3535, 0.0904, 0.235], ["O", "4e", 0.3541, 0.5005, 0.1644], ["O", "4e", 0.4516, 0.1057, 0.889]]}}, "values": {"formation_energy_eV_per_atom": -0.631, "energy_above_hull_meV_per_atom": 156, "cohesive_energy_eV_per_atom": 5.43, "band_gap_eV": 3.49, "gap_is_direct": false, "least_direct_gap_eV": 3.6, "density_g_per_cm3": 1.72, "volume_Å3_per_atom": 9.22, "magnetic_order": "none", "covalent_groups_of_non_metals_per_formula_unit": {"C8H5O4": 1}, "dimensions_of_bonding": 3, "is_polar": false, "nearest_neighbours_Å": {"H–O": 1.01, "H–C": 1.08, "C–O": 1.23, "C–C": 1.39, "Li–O": 1.91}, "neighbours": {"Li": "4 O at 1.91 to 1.97 Å [LiO₄ tetrahedron, angles 91 to 123°]", "H1, H2, H3 and H5": "1 C at 1.08 Å", "H4": "1 O at 1.01 Å, facing 1 O at 1.58 Å (O–H···O 164°)", "C1, C2, C3 and C7": "1 H at 1.08 Å and 2 C at 1.39 to 1.40 Å (C–C–C 120°)", "C4 and C6": "3 C at 1.39 to 1.49 Å", "C5 and C8": "2 O at 1.23 to 1.32 Å (123° apart) and 1 C at 1.48 to 1.49 Å", "O1": "1 C at 1.26 Å and 2 Li at 1.91 and 1.95 Å", "O2 and O4": "1 C at 1.23 to 1.27 Å and 1 Li at 1.92 to 1.97 Å", "O3": "1 H at 1.01 Å and 1 C at 1.32 Å"}, "shortest_distances_of_other_pairs_Å": {"Li–Li": 2.71}, "lowest_mixture_of_other_formulas": [{"formula": "H2O", "space_group": "R-3", "share_of_atoms": 0.417, "formation_energy_eV_per_atom": -1.067, "structure_is_from": "the Materials Project"}, {"formula": "C", "share_of_atoms": 0.417}, {"formula": "Li2CO3", "space_group": "C2/c", "share_of_atoms": 0.167, "formation_energy_eV_per_atom": -2.05, "structure_is_from": "the Materials Project"}], "energy_above_that_mixture_meV_per_atom": 156}, "measured": ["Measured at 150 K: a = 5.119 Å, b = 16.019 Å, c = 8.556 Å and β = 90.69° (Clegg and Russo, Crystal Growth & Design, 2009; COD 4509174). The relaxed volume is 5.3% smaller. In the measured cell, the relaxed fractional coordinates put every atom but H within 0.10 Å of its measured place, and every H within 0.18 Å. A measured place of H is often rough, above all where it was found with X-rays, which hardly see H and put it too near the atom that it is bonded to."], "notes_on_the_results": {"notes": ["DFT reaches this structure both by itself and after a learned potential has taken the relaxation's first steps. No distortion of lower symmetry was looked for, except any that an order of spins or orbitals brings, so the crystal may be unstable against one.", "Its volume ends 5% smaller than in the measured structure from which it began.", "Through its 4 O, Li shares an edge with 1 Li. That count leaves out C.", "No moments survive from a start with parallel spins.", "The band gap is indirect, from the zone-boundary point k = (0.5, 0, 0) to a point near k = (0.13, 0, −0.38). The least direct gap lies at a point near k = (0.5, 0, 0.25). Here k is in the reciprocal axes of the conventional cell."]}, "run_times": {"relaxation_and_ground_state": ["The learned potential PET-MAD, first guess at the structure, which DFT may not use (72 atoms): 36 s on 4 vCPUs (AMD EPYC).", "r²SCAN+rVV10 single point, 3 runs (72 atoms): from 14 s (12 k-points, spin-polarised) to 21 s (64 k-points) on 16 vCPUs (AMD EPYC), summing to 53 s.", "r²SCAN+rVV10 relaxation, 3 runs (72 atoms): from 18 s (16 k-points, 2 steps) to 31 s (12 k-points, 10 steps) on 16 vCPUs (AMD EPYC), summing to 69 s.", "r²SCAN+rVV10 single point with band energies, 3 runs (72 atoms, 16 k-points): from 25 s (bands at 45 k-points) to 29 s (bands at 51 k-points) on 16 vCPUs (AMD EPYC), summing to 82 s.", "Together these used 57 vCPU-minutes."]}}